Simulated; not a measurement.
{"formula": "BaSb2O6", "space_group": "P-31m", "property": "surface energy and band edges", "of": {"face": "(0 0 0 1)", "termination": "half a plane of Ba, with 3 O at 1.78 Å beneath it as cut"}, "method": {"name": "r²SCAN on a slab, with HSE06 for the band edges that are marked so", "program": "dft", "known_error": "In our tests on ten faces, ionisation energies were on average 0.4 eV off in HSE06 and 0.8 in r²SCAN, and up to 1.1 and 1.7 too low (MgO), and seven faces' affinities 0.3 and 0.4 eV off on average, and up to 0.9 and 1.2; the surface energy is untested."}, "notes": ["The band edges are the crystal's own, and leave out the face's states in the gap.", "The cut leaves half of one plane on each side, and a face that ends in a whole plane can have very different values.", "The cut breaks 12.2 Ba–O (2.72 Å) bonds per nm², for the two new faces together.", "The slab is bare and stoichiometric. A learned potential (PET-OMat) chose its cut and starting positions, from which r²SCAN relaxed it, with its middle held. A reconstruction may have been missed.", "The values leave out spin–orbit coupling.", "The remaining notes are on the crystal's structure and ground state.", "The gap in r²SCAN is typically 20 to 30% too narrow, by our tests."], "caution": "The crystal's structure or ground state is in some doubt; see the notes after the results.", "structure": {"cell": {"a": 5.323, "c": 5.808}, "sites": [["Ba", "1a", 0, 0, 0], ["Sb", "2d", "1/3", "2/3", 0.5], ["O", "6k", 0.3851, 0, 0.6928]], "relaxed_in": "r²SCAN", "starting_structure": "a measured one from the Crystallography Open Database", "slab": {"atoms": 72, "thickness_A": 23.2, "surface_cell": {"a": 5.32, "b": 9.22, "gamma": 90.0}}}, "values": {"surface_energy_J_per_m2": 0.84, "ionisation_energy_eV": 4.85, "electron_affinity_eV": 1.07, "ionisation_energy_hse06_eV": 5.61, "electron_affinity_hse06_eV": 0.78, "gap_at_face_eV": 3.57, "filled_surface_states_above_valence_top_eV": 0.21, "tensile_surface_stress_averaged_over_directions_N_per_m": -0.7, "outer_atoms_move_out_from_slab_middle_A": {"Ba": -0.46}}, "ground_state": {"method": "r²SCAN", "program": "dft", "energy_above_hull_meV_per_atom": 0, "magnetic_order": "none"}, "notes_on_the_results": {"notes": ["The remaining notes are on the crystal's structure and ground state.", "Learned potentials relaxed some other structures of this formula and put them higher, and DFT didn't calculate them, so one may still be lower."]}, "run_times": {"this_property": ["The learned potential PET-OMat, first guess at the structure, which DFT may not use (9 atoms): 7 s on 4 vCPUs (AMD EPYC).", "The learned potential PET-OMat, screening and relaxations of candidate slabs, 3 runs (at most 128 atoms): from 52 s (1 face) to 9.9 min (13 faces) on 16 vCPUs, summing to 12 min.", "r²SCAN relaxation in a fixed cell (27 atoms, 12 k-points, cell with vacuum, 5 steps): 4 s on one H100 GPU.", "r²SCAN relaxation in a fixed cell, 4 runs (cell with vacuum): from 29 s (45 atoms, 12 k-points, 6 steps) to 67 s (90 atoms, 8 k-points, 6 steps) on 16 vCPUs (AMD EPYC), summing to 2.8 min.", "r²SCAN relaxation in a fixed cell (54 atoms, 8 k-points, cell with vacuum, 7 steps): 82 s on 4 vCPUs (AMD EPYC).", "r²SCAN single point, 6 runs: from 8 s (9 atoms, 84 k-points) to 38 s (54 atoms, 12 k-points, cell with vacuum) on 4 vCPUs, summing to 2.0 min.", "r²SCAN single point, 6 runs (cell with vacuum): from 14 s (54 atoms, 6 k-points) to 40 s (90 atoms, 8 k-points) on 16 vCPUs (AMD EPYC), summing to 2.3 min.", "r²SCAN single point with band energies, 3 runs (cell with vacuum): from 36 s (45 atoms, 12 k-points, bands at 29 k-points) to 93 s (90 atoms, 8 k-points, bands at 22 k-points) on 16 vCPUs (AMD EPYC), summing to 3.1 min.", "r²SCAN single point with band energies (9 atoms, 4×4×4 k-mesh, bands at 1 k-point): 6 s on 4 vCPUs (AMD EPYC).", "HSE06 single point with band energies (9 atoms, 4×4×4 k-mesh, bands at 2 k-points): 13 s on 16 vCPUs (AMD EPYC).", "HSE06 single point, 3 runs (6 k-points, cell with vacuum): from 3.6 min (27 atoms) to 15 min (54 atoms) on 16 vCPUs (AMD EPYC), summing to 34 min.", "Together these used 15 vCPU-hours and 4 s of an H100.", "These runs were for 3 cuts of its faces together."]}}